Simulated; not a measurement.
{"formula": "CaCuZn2", "space_group": "Cmcm", "property": "orbital make-up of the electronic states", "method": {"name": "r²SCAN, with Löwdin's projections of the states", "program": "our DFT code", "known_error": "In our tests on 61 crystals, our DFT code and VASP agreed within 0.05 eV on a centre and 1 point on a share nine times in ten, but another choice of orbitals often changes a share by 10 to 60% of itself, and typically moves a centre by 0.1 eV, or by 0.3 for an early metal's d and 0.7 for a metal's p."}, "notes": ["Our DFT code projects the states on free atoms' orbitals, made orthogonal by Löwdin's method, and our own script averages over energy, so counts and shares are approximate.", "A shell's centre is the mean energy of the middle 80% of its filled states, over all its element's atoms, and its marks are the means around their 10% and 90% points. Its count includes its share of the bonds, so a formally empty shell has one too.", "In our tests against measurement (in arXiv:1505.05245 and arXiv:2007.11150), r²SCAN put the d states of Zn and Cd 1.6 to 3.2 eV too high.", "Energies are from the Fermi level, and states are counted down to −12 eV, or −17 for Zn 3d. A shell may have gaps between its marks, so its centre is a mean and needn't be a level. Weight in a distant band can pull a mark far out, and the centre too.", "Densities of states are of both spins, and are converged to about 5%, except beside narrow peaks and in dips. Those at the Fermi level are averaged over about 0.1 eV, so beside a steep edge they take in its tail.", "The empty d shell of Ca is projected on for the shares, and not for the counts.", "The d shell of Ca is wide enough to take in part of the neighbours' states, so its weight at the Fermi level can be too high."], "caution": "Some of these results are doubtful; see the notes after them.", "structure": {"cell": {"a": 4, "b": 10.201, "c": 7.222}, "sites": [["Ca", "4c", 0, 0.0515, 0.25], ["Cu", "4c", 0, 0.7723, 0.25], ["Zn", "8f", 0, 0.3337, 0.061]], "relaxed_in": "r²SCAN", "starting_structure": "a calculated one from the Alexandria database"}, "values": {"filled_shells": {"Cu 3d": {"electrons_per_atom": 9.8, "centre_eV": -3.35, "lower_mark_eV": -4.0, "upper_mark_eV": -2.8}, "Zn 3d": {"electrons_per_atom": 10.0, "centre_eV": -7.37, "lower_mark_eV": -7.7, "upper_mark_eV": -7.0}}, "states_at_the_fermi_level_per_eV_per_atom": 0.41, "mean_states_per_eV_per_atom_in_ranges_from_the_fermi_level": {"−1.5 to 0 eV": 0.39, "−0.3 to 0 eV": 0.42, "0 to 0.3 eV": 0.41, "0 to 1.5 eV": 0.39}, "shares_at_the_fermi_level_percent": {"Ca 3d": 32, "Cu 3d": 4, "Zn 3d": 1, "the rest": 63}, "states_at_the_fermi_level_per_eV_per_atom_of_its_element": {"Ca 3d": 0.52, "Cu 3d": 0.066, "Zn 3d": 0.007}}, "ground_state": {"method": "r²SCAN", "program": "our DFT code", "energy_above_hull_meV_per_atom": 22, "magnetic_order": "none"}, "notes_on_the_results": {"notes": ["Within 1.5 eV of the Fermi level the density of states, per eV and atom and averaged over about 0.1 eV, is highest (0.51) at −0.40 eV. Within 1.5 eV of the Fermi level it is lowest (0.28) at the upper end of that range.", "The rest of the states lies in shells that aren't named, such as most elements' outer s, or in no orbital, as between the atoms. At the Fermi level it is so large that the named shells are a poor description. Most metals' empty p shells aren't projected on, so their neighbours' counts and shares take in part of that weight."]}, "run_times": {"this_property": ["Our DFT code, r²SCAN single point with density of states, 2 runs (8 atoms, 500 k-points, 2,916-point k-mesh for the density of states): 21 to 28 s each on 16 vCPUs (AMD EPYC).", "Of these, the runs added for the analysis of the shells (methods run: r²SCAN) used 5.6 vCPU-minutes.", "Of these, the runs added for the analysis of the Fermi level (methods run: r²SCAN) used 7.5 vCPU-minutes.", "A calculation may also rest on runs that weren't added for it."]}}